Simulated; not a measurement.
{"material": "amorphous Si₄₃Y₂₆Al₂₄B₇ oxide", "nominal_atomic_percent": {"Al": 8.84, "B": 2.58, "O": 63.17, "Si": 15.84, "Y": 9.58}, "how_its_cells_were_made": "The learned potential PET-MAD-S 1.6 cooled 6 melts of about 101 atoms (starting temperature 4200 to 4500 K) at 110 to 120 K/ps, with its pressure corrected to DFT's, to 45% of their starting temperature, and then to 300 K in a few ps. VASP, in r²SCAN+rVV10 without spin, then relaxed each glass's atoms and volume at 0 K. Springs kept the hot anions from pairing. So fast a quench leaves more disorder than a real glass has, and the composition may really crystallise or unmix.", "cell": "Number 2 of 6. One cell's values scatter about the glass's.", "atoms_in_the_cell": {"Al": 9, "B": 2, "O": 62, "Si": 16, "Y": 9}, "structure": {"method": "A learned potential's quench, last relaxed in r²SCAN+rVV10 by our DFT code.", "cubic_cell_side_angstrom": 10.779, "positions_angstrom": {"Al": [[1.49, 4.35, 0.13], [5.92, 5.33, 7.66], [3.82, 6.28, 3.23], [1.95, 1.74, 0.24], [3.3, 8.89, 1.59], [2.27, 10.36, 4.02], [5.78, 10.19, 0.51], [5.51, 8.97, 3.13], [5.75, 1.45, 2.23]], "B": [[3.43, 3.72, 6.99], [10.19, 5.4, 9.34]], "O": [[8.05, 2.24, 9.86], [9.61, 10.05, 3.71], [3.71, 2.4, 6.84], [3.36, 1.79, 9.99], [9.88, 10.69, 1.22], [6.0, 8.28, 0.06], [0.67, 4.91, 9.19], [4.35, 4.64, 7.48], [7.37, 0.12, 8.19], [5.42, 3.71, 10.75], [10.47, 7.47, 2.53], [9.19, 4.64, 9.77], [9.95, 5.83, 4.81], [7.39, 10.37, 10.6], [5.63, 8.67, 4.82], [7.24, 2.36, 2.36], [5.99, 6.09, 9.21], [2.4, 3.73, 3.95], [0.83, 5.52, 1.22], [4.4, 10.66, 7.9], [1.19, 6.94, 6.58], [3.59, 7.9, 8.8], [2.95, 5.07, 10.18], [3.62, 9.76, 3.08], [2.06, 6.47, 3.38], [1.38, 9.61, 7.22], [6.86, 5.93, 1.17], [10.43, 8.93, 9.92], [1.54, 8.9, 4.69], [8.57, 7.55, 0.2], [10.0, 6.68, 8.83], [2.19, 4.26, 6.82], [5.54, 1.25, 0.45], [10.52, 0.43, 5.9], [8.11, 8.21, 8.38], [2.33, 0.58, 5.45], [9.69, 0.49, 9.45], [7.35, 4.62, 6.88], [4.05, 4.86, 2.23], [4.48, 7.6, 2.18], [1.32, 0.09, 10.62], [4.86, 6.15, 4.6], [8.41, 2.08, 6.96], [8.24, 3.31, 4.7], [1.93, 7.96, 1.16], [8.03, 10.46, 5.72], [0.65, 2.78, 10.51], [1.16, 0.31, 2.83], [9.85, 4.16, 6.83], [5.52, 2.15, 8.67], [7.52, 6.81, 4.96], [5.98, 1.23, 6.26], [5.85, 6.94, 6.84], [7.14, 8.13, 2.46], [1.17, 1.37, 7.88], [2.4, 3.05, 1.37], [10.03, 8.63, 5.97], [4.4, 2.25, 2.89], [5.97, 10.46, 2.29], [4.01, 9.81, 0.25], [8.88, 4.26, 2.32], [9.75, 1.82, 3.08]], "Si": [[9.19, 7.94, 9.54], [8.56, 2.91, 3.15], [9.54, 10.07, 5.3], [1.08, 6.88, 2.05], [8.45, 3.57, 6.28], [1.23, 0.45, 6.59], [7.13, 7.53, 0.96], [5.96, 7.15, 5.23], [3.32, 3.43, 2.68], [10.34, 0.33, 2.72], [10.54, 10.41, 10.56], [4.82, 1.37, 7.41], [8.02, 0.66, 9.61], [4.88, 2.31, 10.16], [0.95, 8.45, 6.08], [7.44, 0.78, 6.73]], "Y": [[2.51, 6.02, 8.27], [4.73, 5.84, 0.25], [7.66, 3.95, 0.41], [9.03, 6.54, 6.57], [10.32, 2.71, 8.67], [1.16, 5.05, 5.03], [5.83, 8.3, 8.57], [2.8, 9.92, 9.12], [8.77, 6.4, 3.12]]}}, "density": {"method": "The volume that VASP's r²SCAN+rVV10 gave after the learned potential's quench.", "known_error": "It was 4% from the measured density (root mean square) in 45 oxide glasses and dense films.", "g_per_cm3": 3.32}, "thermal_conductivity": {"method": "Calculated by the harmonic theory of Allen and Feldman, in r²SCAN+rVV10 without spin, by our plane-wave PAW DFT code. That relaxed the cell's atoms again at its volume, to 0.003 eV/Å, and found its force constants by perturbation theory, at 500 eV and Γ. They were interpolated to 4×4×4 wavevectors, with the long-ranged forces of the Born charges. A mode's diffusivity sums its couplings to the others by the heat flux, and we gave that sum's delta function a Gaussian's standard deviation of 1.4 meV, which is four spacings of the lower half of the modes. The modes have Bose–Einstein statistics, and the structure is frozen at every temperature. Anharmonicity, the long free paths of sound waves, any electrons' heat and a film's interfaces are left out.", "known_error": "It usually reads low, and it failed its check on films. For about 55 bulk oxide glasses at room temperature, it gave a median 0.8 of the measured value, and 0.65 to 1.1 for eight in ten. About a quarter of those were measured as diffusivities, which we multiplied by our own heat capacities. For 19 oxide and nitride films the median was 0.8 too, but that range was 0.5 to 1.6, and it predicted the changes between one laboratory's films no better than assuming none. In–Zn and In–Ga–Zn oxides read 0.45 to 0.75, and no oxide of Hf or Zr could be checked. Other temperatures are nearly unchecked, and the cold values can be much lower still, as Si₃N₄'s was at 100 K.", "at_300_k_w_per_m_k": 0.827, "along_x_y_and_z_at_300_k_w_per_m_k": [0.825, 0.868, 0.79], "by_temperature_w_per_m_k": {"100 K": 0.427, "150 K": 0.585, "200 K": 0.694, "250 K": 0.771, "300 K": 0.827, "400 K": 0.903, "500 K": 0.949, "600 K": 0.978}}, "dielectric_response": {"method": "Perturbation theory in r²SCAN+rVV10 by our DFT code, on a shifted 2×2×2 mesh, with the ions' part from the harmonic modes at Γ. One soft mode can dominate that part in a cell.", "known_error": "These weren't themselves checked against measurements. In 356 oxide cells both constants were a median 2% above those of a method in VASP, whose static constant erred by about 25% against measured oxides. That one was 1.6 to 1.8 times too high for five of nine films with much La or Zr, and only 0.4 to 0.6 of the four highest measured constants, those of Nb₂O₅, SrTa₂O₆, LaLuO₃ and a bismuth borate.", "electronic_dielectric_constant": 2.79, "static_dielectric_constant": 7.9, "mean_born_charges_e": {"Al": 2.75, "B": 2.23, "O": -1.83, "Si": 3.22, "Y": 3.63}}, "run_times": ["r²SCAN+rVV10 relaxation, perturbation theory with a field and Allen–Feldman sums in our DFT code (98 atoms): 454 s on 16 vCPUs (AMD EPYC)."]}